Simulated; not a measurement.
{"material": "amorphous Y₀.₈Mg₀.₂O₁.₄ on GaN", "family": "amorphous insulators on GaN and silicon carbide", "design": {"channel": "GaN", "host": "Y", "guest": "Mg", "share": 0.2, "nitrogen": 0}, "what": "one periodic stack of amorphous Y₀.₈Mg₀.₂O₁.₄ and GaN(0001), with two interfaces", "formula": "Ga120Mg9Y36H18N120O72", "method": "Quenched from the melt with the learned potential PET-MAD, and partly relaxed in r²SCAN with the channel's inner planes held. The barriers use this stack's line-up, HSE06 edges for the channel, and dielectric-dependent PBE0 edges for the vibrating glass. The channel is two mirrored halves, whose backs are capped with hydrogen and face each other across a gap.", "check_against_measurements": {"summary": "Barriers for holes were compared with 18 photoemission values from three groups, mostly of simple oxides on GaN. A change of insulator within one group's values was 0.63 eV off, against 1.03 eV for predicting no change, but among the metal oxides alone it was hardly better than predicting no change. Barriers for electrons failed the same check (1.6 eV off, no better than no change), and oxynitrides, the interface's own dipole and the other properties are unchecked.", "properties": {"barrier for holes": {"bar": "missed, with an error in a change of 0.63 eV, where 0.5 was allowed and predicting no change gives 1.03", "least_change_taken_as_resolved": "0.65 eV"}}, "failed": {"barrier for electrons": "an error in a change of 1.63 eV, against a bar of 0.50 and 1.60 for predicting no change"}}, "known_limit": "Against 12 measured cases on GaN and SiC, ten of this method's conduction edges were within about 0.8 eV, as often high as low. MgO's was about 3 eV too low, and that of an oxide of Al and Ti 1.5 eV too high. So a change in the barrier for electrons between insulators was no better than predicting none.", "caveats": ["By our own rule, a cell is partly crystallised if its cations' strongest Bragg peak is over half a perfect crystal's. Glassy ones have 0.15 to 0.4 of it, and some lie between.", "The hybrid's gaps of these glasses can miss those of real films by about 2 eV either way. Silica's is 9.9 eV against a measured 8.9 (Afanas'ev and Stesmans, 2000), and MgO's barriers on GaN are 2.3 eV for holes and 0.1 for electrons, against a measured 1.2 and 2.8 (Supardan and colleagues, 2019)."], "quench_ps": 13.8, "partly_crystallised": false, "strongest_bragg_peak_of_the_cations": 0.439, "barriers_ev": {"electrons": 2.8, "holes": -0.142}, "r2scan_gap_at_one_k_point_ev": 1.231, "largest_force_left_ev_angstrom": 0.066, "structure_from_learned_potential": {"lattice_angstrom": [[9.567, 5.524, 0.0], [-9.567, 5.524, 0.0], [0.0, 0.0, 48.06]], "sites_fractional": [["Ga", 0.0011, 0.5079, 0.5864], ["Ga", 0.1787, 0.8413, 0.5836], ["Ga", 0.0023, 0.9957, 0.5843], ["Ga", 0.1696, 0.3386, 0.5768], ["Ga", 0.3341, 0.6742, 0.5862], ["Ga", 0.34, 0.1701, 0.5768], ["Ga", 0.5045, 0.5067, 0.5848], ["Ga", 0.6672, 0.8364, 0.5827], ["Ga", 0.5104, 0.0076, 0.585], ["Ga", 0.6741, 0.337, 0.5849], ["Ga", 0.8366, 0.6684, 0.5833], ["Ga", 0.839, 0.1664, 0.5864], ["N", 0.1692, 0.6699, 0.5708], ["N", 0.3432, 0.0065, 0.5692], ["N", 0.1699, 0.1691, 0.5711], ["N", 0.337, 0.5062, 0.571], ["N", 0.4988, 0.8363, 0.5704], ["N", 0.5052, 0.3393, 0.5709], ["N", 0.6693, 0.6695, 0.57], ["N", 0.8399, 0.003, 0.5705], ["N", 0.6767, 0.1721, 0.5707], ["N", 0.8362, 0.5018, 0.57], ["N", 0.0074, 0.8347, 0.5701], ["N", 0.0018, 0.3375, 0.5716], ["Ga", 0.1668, 0.6664, 0.5304], ["Ga", 0.3346, 0.9985, 0.5287], ["Ga", 0.1653, 0.165, 0.5284], ["Ga", 0.3362, 0.5037, 0.5295], ["Ga", 0.4994, 0.8337, 0.5301], ["Ga", 0.5034, 0.3364, 0.5294], ["Ga", 0.6678, 0.6676, 0.5298], ["Ga", 0.8337, 0.0007, 0.5301], ["Ga", 0.6679, 0.1672, 0.5304], ["Ga", 0.8341, 0.5003, 0.53], ["Ga", 0.0007, 0.8327, 0.5298], ["Ga", 0.9969, 0.3338, 0.5299], ["N", 0.0, 0.5, 0.5164], ["N", 0.1667, 0.8333, 0.5164], ["N", 0.0, 0.0, 0.5164], ["N", 0.1667, 0.3333, 0.5164], ["N", 0.3333, 0.6667, 0.5164], ["N", 0.3333, 0.1667, 0.5164], ["N", 0.5, 0.5, 0.5164], ["N", 0.6667, 0.8333, 0.5164], ["N", 0.5, 0.0, 0.5164], ["N", 0.6667, 0.3333, 0.5164], ["N", 0.8333, 0.6667, 0.5164], ["N", 0.8333, 0.1667, 0.5164], ["Ga", 0.0, 0.5, 0.4757], ["Ga", 0.1667, 0.8333, 0.4757], ["Ga", 0.0, 0.0, 0.4757], ["Ga", 0.1667, 0.3333, 0.4757], ["Ga", 0.3333, 0.6667, 0.4757], ["Ga", 0.3333, 0.1667, 0.4757], ["Ga", 0.5, 0.5, 0.4757], ["Ga", 0.6667, 0.8333, 0.4757], ["Ga", 0.5, 0.0, 0.4757], ["Ga", 0.6667, 0.3333, 0.4757], ["Ga", 0.8333, 0.6667, 0.4757], ["Ga", 0.8333, 0.1667, 0.4757], ["N", 0.1667, 0.6667, 0.4624], ["N", 0.3333, 1.0, 0.4624], ["N", 0.1667, 0.1667, 0.4624], ["N", 0.3333, 0.5, 0.4624], ["N", 0.5, 0.8333, 0.4624], ["N", 0.5, 0.3333, 0.4624], ["N", 0.6667, 0.6667, 0.4624], ["N", 0.8333, 1.0, 0.4624], ["N", 0.6667, 0.1667, 0.4624], ["N", 0.8333, 0.5, 0.4624], ["N", 0.0, 0.8333, 0.4624], ["N", 1.0, 0.3333, 0.4624], ["Ga", 0.1667, 0.6667, 0.4217], ["Ga", 0.3333, 1.0, 0.4217], ["Ga", 0.1667, 0.1667, 0.4217], ["Ga", 0.3333, 0.5, 0.4217], ["Ga", 0.5, 0.8333, 0.4217], ["Ga", 0.5, 0.3333, 0.4217], ["Ga", 0.6667, 0.6667, 0.4217], ["Ga", 0.8333, 1.0, 0.4217], ["Ga", 0.6667, 0.1667, 0.4217], ["Ga", 0.8333, 0.5, 0.4217], ["Ga", 0.0, 0.8333, 0.4217], ["Ga", 1.0, 0.3333, 0.4217], ["N", 0.0, 0.5, 0.4084], ["N", 0.1667, 0.8333, 0.4084], ["N", 0.0, 0.0, 0.4084], ["N", 0.1667, 0.3333, 0.4084], ["N", 0.3333, 0.6667, 0.4084], ["N", 0.3333, 0.1667, 0.4084], ["N", 0.5, 0.5, 0.4084], ["N", 0.6667, 0.8333, 0.4084], ["N", 0.5, 0.0, 0.4084], ["N", 0.6667, 0.3333, 0.4084], ["N", 0.8333, 0.6667, 0.4084], ["N", 0.8333, 0.1667, 0.4084], ["Ga", 0.0, 0.5, 0.3676], ["Ga", 0.1667, 0.8333, 0.3676], ["Ga", 0.0, 0.0, 0.3676], ["Ga", 0.1667, 0.3333, 0.3676], ["Ga", 0.3333, 0.6667, 0.3676], ["Ga", 0.3333, 0.1667, 0.3676], ["Ga", 0.5, 0.5, 0.3676], ["Ga", 0.6667, 0.8333, 0.3676], ["Ga", 0.5, 0.0, 0.3676], ["Ga", 0.6667, 0.3333, 0.3676], ["Ga", 0.8333, 0.6667, 0.3676], ["Ga", 0.8333, 0.1667, 0.3676], ["N", 0.1667, 0.6667, 0.3543], ["N", 0.3333, 1.0, 0.3543], ["N", 0.1667, 0.1667, 0.3543], ["N", 0.3333, 0.5, 0.3543], ["N", 0.5, 0.8333, 0.3543], ["N", 0.5, 0.3333, 0.3543], ["N", 0.6667, 0.6667, 0.3543], ["N", 0.8333, 1.0, 0.3543], ["N", 0.6667, 0.1667, 0.3543], ["N", 0.8333, 0.5, 0.3543], ["N", 0.0, 0.8333, 0.3543], ["N", 1.0, 0.3333, 0.3543], ["H", 0.3333, 1.0, 0.3331], ["H", 0.1667, 0.1667, 0.3331], ["H", 0.3333, 0.5, 0.3331], ["H", 0.5, 0.8333, 0.3331], ["H", 0.6667, 0.6667, 0.3331], ["H", 0.6667, 0.1667, 0.3331], ["H", 0.8333, 0.5, 0.3331], ["H", 0.0, 0.8333, 0.3331], ["H", 1.0, 0.3333, 0.3331], ["Ga", 0.9958, 0.4999, 0.9996], ["Ga", 0.165, 0.8329, 0.0069], ["Ga", 0.9967, 0.9966, 0.9991], ["Ga", 0.1631, 0.3306, 0.9992], ["Ga", 0.3294, 0.6649, 0.9975], ["Ga", 0.3284, 0.1649, 0.9965], ["Ga", 0.4974, 0.4986, 0.007], ["Ga", 0.662, 0.8342, 0.0004], ["Ga", 0.5008, 0.9994, 0.9999], ["Ga", 0.6611, 0.3335, 0.0001], ["Ga", 0.8292, 0.6656, 0.9979], ["Ga", 0.8311, 0.1664, 0.0074], ["N", 0.1649, 0.6648, 0.0134], ["N", 0.3328, 0.0019, 0.0129], ["N", 0.1636, 0.1642, 0.0126], ["N", 0.3293, 0.4993, 0.013], ["N", 0.4934, 0.8293, 0.0135], ["N", 0.4918, 0.3285, 0.0139], ["N", 0.6649, 0.6674, 0.0136], ["N", 0.8315, 0.9987, 0.0141], ["N", 0.6648, 0.1686, 0.0143], ["N", 0.8297, 0.5005, 0.0131], ["N", 0.9957, 0.83, 0.0135], ["N", 0.999, 0.3346, 0.0138], ["Ga", 0.1669, 0.6652, 0.0545], ["Ga", 0.3349, 0.0023, 0.0543], ["Ga", 0.1669, 0.1664, 0.0532], ["Ga", 0.3314, 0.5003, 0.0544], ["Ga", 0.4987, 0.8324, 0.0537], ["Ga", 0.4986, 0.331, 0.0547], ["Ga", 0.6682, 0.668, 0.0546], ["Ga", 0.8335, 0.9986, 0.0549], ["Ga", 0.6652, 0.167, 0.055], ["Ga", 0.8331, 0.5004, 0.0535], ["Ga", 0.9979, 0.8328, 0.0546], ["Ga", 0.0016, 0.335, 0.0548], ["N", 0.0, 0.5, 0.0674], ["N", 0.1667, 0.8333, 0.0674], ["N", 0.0, 0.0, 0.0674], ["N", 0.1667, 0.3333, 0.0674], ["N", 0.3333, 0.6667, 0.0674], ["N", 0.3333, 0.1667, 0.0674], ["N", 0.5, 0.5, 0.0674], ["N", 0.6667, 0.8333, 0.0674], ["N", 0.5, 0.0, 0.0674], ["N", 0.6667, 0.3333, 0.0674], ["N", 0.8333, 0.6667, 0.0674], ["N", 0.8333, 0.1667, 0.0674], ["Ga", 0.0, 0.5, 0.1081], ["Ga", 0.1667, 0.8333, 0.1081], ["Ga", 0.0, 0.0, 0.1081], ["Ga", 0.1667, 0.3333, 0.1081], ["Ga", 0.3333, 0.6667, 0.1081], ["Ga", 0.3333, 0.1667, 0.1081], ["Ga", 0.5, 0.5, 0.1081], ["Ga", 0.6667, 0.8333, 0.1081], ["Ga", 0.5, 0.0, 0.1081], ["Ga", 0.6667, 0.3333, 0.1081], ["Ga", 0.8333, 0.6667, 0.1081], ["Ga", 0.8333, 0.1667, 0.1081], ["N", 0.1667, 0.6667, 0.1214], ["N", 0.3333, 1.0, 0.1214], ["N", 0.1667, 0.1667, 0.1214], ["N", 0.3333, 0.5, 0.1214], ["N", 0.5, 0.8333, 0.1214], ["N", 0.5, 0.3333, 0.1214], ["N", 0.6667, 0.6667, 0.1214], ["N", 0.8333, 1.0, 0.1214], ["N", 0.6667, 0.1667, 0.1214], ["N", 0.8333, 0.5, 0.1214], ["N", 0.0, 0.8333, 0.1214], ["N", 1.0, 0.3333, 0.1214], ["Ga", 0.1667, 0.6667, 0.1621], ["Ga", 0.3333, 1.0, 0.1621], ["Ga", 0.1667, 0.1667, 0.1621], ["Ga", 0.3333, 0.5, 0.1621], ["Ga", 0.5, 0.8333, 0.1621], ["Ga", 0.5, 0.3333, 0.1621], ["Ga", 0.6667, 0.6667, 0.1621], ["Ga", 0.8333, 1.0, 0.1621], ["Ga", 0.6667, 0.1667, 0.1621], ["Ga", 0.8333, 0.5, 0.1621], ["Ga", 0.0, 0.8333, 0.1621], ["Ga", 1.0, 0.3333, 0.1621], ["N", 0.0, 0.5, 0.1754], ["N", 0.1667, 0.8333, 0.1754], ["N", 0.0, 0.0, 0.1754], ["N", 0.1667, 0.3333, 0.1754], ["N", 0.3333, 0.6667, 0.1754], ["N", 0.3333, 0.1667, 0.1754], ["N", 0.5, 0.5, 0.1754], ["N", 0.6667, 0.8333, 0.1754], ["N", 0.5, 0.0, 0.1754], ["N", 0.6667, 0.3333, 0.1754], ["N", 0.8333, 0.6667, 0.1754], ["N", 0.8333, 0.1667, 0.1754], ["Ga", 0.0, 0.5, 0.2162], ["Ga", 0.1667, 0.8333, 0.2162], ["Ga", 0.0, 0.0, 0.2162], ["Ga", 0.1667, 0.3333, 0.2162], ["Ga", 0.3333, 0.6667, 0.2162], ["Ga", 0.3333, 0.1667, 0.2162], ["Ga", 0.5, 0.5, 0.2162], ["Ga", 0.6667, 0.8333, 0.2162], ["Ga", 0.5, 0.0, 0.2162], ["Ga", 0.6667, 0.3333, 0.2162], ["Ga", 0.8333, 0.6667, 0.2162], ["Ga", 0.8333, 0.1667, 0.2162], ["N", 0.1667, 0.6667, 0.2295], ["N", 0.3333, 1.0, 0.2295], ["N", 0.1667, 0.1667, 0.2295], ["N", 0.3333, 0.5, 0.2295], ["N", 0.5, 0.8333, 0.2295], ["N", 0.5, 0.3333, 0.2295], ["N", 0.6667, 0.6667, 0.2295], ["N", 0.8333, 1.0, 0.2295], ["N", 0.6667, 0.1667, 0.2295], ["N", 0.8333, 0.5, 0.2295], ["N", 0.0, 0.8333, 0.2295], ["N", 1.0, 0.3333, 0.2295], ["H", 0.3333, 1.0, 0.2507], ["H", 0.1667, 0.1667, 0.2507], ["H", 0.3333, 0.5, 0.2507], ["H", 0.5, 0.8333, 0.2507], ["H", 0.6667, 0.6667, 0.2507], ["H", 0.6667, 0.1667, 0.2507], ["H", 0.8333, 0.5, 0.2507], ["H", 0.0, 0.8333, 0.2507], ["H", 1.0, 0.3333, 0.2507], ["Mg", 0.1633, 0.45, 0.7727], ["Y", 0.5076, 0.6883, 0.649], ["Y", 0.3871, 0.9301, 0.76], ["O", 0.8465, 0.1585, 0.6247], ["Y", 0.7993, 0.8302, 0.9339], ["O", 0.0552, 0.4458, 0.6959], ["Y", 0.9914, 0.6778, 0.8693], ["Y", 0.6224, 0.4739, 0.8087], ["Y", 0.8128, 0.8077, 0.7067], ["Y", 0.4163, 0.4528, 0.7114], ["O", 0.4747, 0.2127, 0.8876], ["O", 0.0113, 0.9811, 0.6219], ["O", 0.9267, 0.4538, 0.8532], ["O", 0.5134, 0.8518, 0.7349], ["O", 0.1949, 0.6836, 0.8636], ["O", 0.0822, 0.8952, 0.8646], ["Y", 0.0191, 0.2359, 0.7052], ["O", 0.3205, 0.1574, 0.9586], ["O", 0.8211, 0.8883, 0.7515], ["O", 0.1968, 0.2005, 0.8954], ["O", 0.6771, 0.1497, 0.8644], ["O", 0.3281, 0.6726, 0.6245], ["O", 0.5294, 0.0409, 0.622], ["O", 0.8465, 0.0262, 0.6887], ["Y", 0.986, 0.549, 0.7262], ["O", 0.9909, 0.4606, 0.7666], ["Y", 0.9849, 0.8235, 0.7701], ["O", 0.7802, 0.8831, 0.8531], ["Y", 0.2848, 0.2306, 0.7634], ["O", 0.4549, 0.8304, 0.789], ["O", 0.728, 0.3522, 0.8028], ["O", 0.8405, 0.6652, 0.6211], ["O", 0.3549, 0.5024, 0.8579], ["Y", 0.3405, 0.6974, 0.7113], ["Y", 0.1648, 0.9067, 0.709], ["O", 0.202, 0.527, 0.8122], ["Y", 0.8645, 0.2119, 0.8952], ["O", 0.574, 0.4446, 0.8528], ["Y", 0.8391, 0.9684, 0.6446], ["O", 0.4288, 0.952, 0.9121], ["O", 0.9985, 0.5011, 0.962], ["Mg", 0.0355, 0.1636, 0.8144], ["O", 0.9524, 0.1918, 0.8521], ["Mg", 0.6925, 0.5223, 0.7434], ["O", 0.3389, 0.5561, 0.7472], ["O", 0.5041, 0.8543, 0.8507], ["O", 0.3971, 0.3695, 0.8001], ["Mg", 0.6999, 0.1955, 0.6392], ["O", 0.8162, 0.6668, 0.9604], ["O", 0.1727, 0.7462, 0.6744], ["Mg", 0.1431, 0.4833, 0.9419], ["Mg", 0.8101, 0.7839, 0.8222], ["Mg", 0.3768, 0.5177, 0.8164], ["O", 0.973, 0.9493, 0.8047], ["Y", 0.3535, 0.2929, 0.8624], ["O", 0.8591, 0.1716, 0.7353], ["Y", 0.5535, 0.2451, 0.7073], ["O", 0.5025, 0.5125, 0.6226], ["O", 0.0065, 0.5195, 0.6239], ["O", 0.6623, 0.8438, 0.9631], ["O", 0.5914, 0.6698, 0.8115], ["O", 0.2103, 0.2584, 0.7207], ["Mg", 0.9058, 0.0784, 0.7652], ["O", 0.545, 0.4064, 0.6834], ["Y", 0.3847, 0.9329, 0.6546], ["Y", 0.6626, 0.5041, 0.6461], ["O", 0.9849, 0.9779, 0.9619], ["O", 0.8238, 0.5764, 0.8997], ["Y", 0.7185, 0.0308, 0.8341], ["O", 0.0605, 0.4025, 0.9055], ["Y", 0.4446, 0.0098, 0.8694], ["O", 0.8095, 0.1156, 0.7945], ["O", 0.7333, 0.2866, 0.9148], ["O", 0.4907, 0.3507, 0.7426], ["Y", 0.4848, 0.8265, 0.9364], ["O", 0.7967, 0.6155, 0.7784], ["O", 0.0116, 0.903, 0.68], ["O", 0.1537, 0.333, 0.9617], ["O", 0.1082, 0.768, 0.8019], ["O", 0.2185, 0.88, 0.6207], ["O", 0.9432, 0.7276, 0.7263], ["Y", 0.7648, 0.2586, 0.7659], ["O", 0.2123, 0.7593, 0.7342], ["Y", 0.9406, 0.5353, 0.8079], ["O", 0.3457, 0.988, 0.8289], ["Y", 0.133, 0.4655, 0.8611], ["O", 0.4972, 0.8473, 0.6779], ["Y", 0.136, 0.1606, 0.9373], ["O", 0.6177, 0.6378, 0.7284], ["O", 0.5689, 0.1151, 0.7431], ["Y", 0.7023, 0.3711, 0.8715], ["Y", 0.821, 0.4849, 0.9391], ["O", 0.6574, 0.8457, 0.62], ["O", 0.7107, 0.7239, 0.6664], ["O", 0.8429, 0.6339, 0.8343], ["O", 0.6631, 0.1724, 0.6789], ["Mg", 0.1555, 0.9606, 0.8258], ["Y", 0.1506, 0.5553, 0.655], ["O", 0.3675, 0.0417, 0.6917], ["Y", 0.6616, 0.0241, 0.7079], ["O", 0.6025, 0.7584, 0.9087], ["Y", 0.013, 0.0404, 0.8706], ["O", 0.0973, 0.2416, 0.7769], ["Y", 0.566, 0.7051, 0.8648], ["O", 0.178, 0.1501, 0.8367], ["O", 0.7647, 0.4045, 0.7295], ["O", 0.6378, 0.3368, 0.9633], ["O", 0.5193, 0.0104, 0.9631], ["O", 0.3375, 0.549, 0.6792], ["O", 0.2106, 0.0022, 0.7544], ["Y", 0.0286, 0.8027, 0.643], ["O", 0.9108, 0.0461, 0.9119], ["Y", 0.302, 0.7709, 0.8225], ["Y", 0.5035, 0.1589, 0.9329], ["Y", 0.5719, 0.7409, 0.7647], ["O", 0.313, 0.652, 0.9595], ["O", 0.6758, 0.3429, 0.6227]]}, "structure_after_r2scan": {"lattice_angstrom": [[9.567, 5.524, 0.0], [-9.567, 5.524, 0.0], [0.0, 0.0, 48.06]], "sites_fractional": [["Ga", 0.0003, 0.5026, 0.586], ["Ga", 0.1763, 0.8389, 0.5839], ["Ga", 0.9999, 0.9938, 0.5844], ["Ga", 0.1689, 0.3369, 0.5773], ["Ga", 0.3327, 0.6722, 0.5865], ["Ga", 0.3394, 0.1679, 0.5776], ["Ga", 0.5041, 0.5047, 0.5849], ["Ga", 0.6657, 0.8337, 0.5831], ["Ga", 0.5083, 0.0049, 0.585], ["Ga", 0.6733, 0.335, 0.5849], ["Ga", 0.8368, 0.6658, 0.5837], ["Ga", 0.8372, 0.1638, 0.5863], ["N", 0.168, 0.668, 0.5709], ["N", 0.3415, 0.0043, 0.5693], ["N", 0.1691, 0.1671, 0.5712], ["N", 0.3365, 0.5046, 0.5712], ["N", 0.4979, 0.8341, 0.5705], ["N", 0.5042, 0.3372, 0.5708], ["N", 0.6696, 0.6677, 0.5702], ["N", 0.8377, 0.0003, 0.5704], ["N", 0.6749, 0.1699, 0.5706], ["N", 0.836, 0.4997, 0.57], ["N", 0.006, 0.8333, 0.5701], ["N", 0.0006, 0.3333, 0.571], ["Ga", 0.1667, 0.6664, 0.5307], ["Ga", 0.3346, 0.9983, 0.529], ["Ga", 0.1652, 0.1649, 0.5288], ["Ga", 0.3361, 0.5036, 0.5298], ["Ga", 0.4993, 0.8335, 0.5304], ["Ga", 0.5031, 0.336, 0.5297], ["Ga", 0.668, 0.6676, 0.5301], ["Ga", 0.8333, 0.0003, 0.5303], ["Ga", 0.6678, 0.167, 0.5306], ["Ga", 0.834, 0.5002, 0.5302], ["Ga", 0.0004, 0.8324, 0.5301], ["Ga", 0.9969, 0.3333, 0.5299], ["N", 0.0, 0.5, 0.5164], ["N", 0.1667, 0.8333, 0.5164], ["N", 0.0, 0.0, 0.5164], ["N", 0.1667, 0.3333, 0.5164], ["N", 0.3333, 0.6667, 0.5164], ["N", 0.3333, 0.1667, 0.5164], ["N", 0.5, 0.5, 0.5164], ["N", 0.6667, 0.8333, 0.5164], ["N", 0.5, 0.0, 0.5164], ["N", 0.6667, 0.3333, 0.5164], ["N", 0.8333, 0.6667, 0.5164], ["N", 0.8333, 0.1667, 0.5164], ["Ga", 0.0, 0.5, 0.4757], ["Ga", 0.1667, 0.8333, 0.4757], ["Ga", 0.0, 0.0, 0.4757], ["Ga", 0.1667, 0.3333, 0.4757], ["Ga", 0.3333, 0.6667, 0.4757], ["Ga", 0.3333, 0.1667, 0.4757], ["Ga", 0.5, 0.5, 0.4757], ["Ga", 0.6667, 0.8333, 0.4757], ["Ga", 0.5, 0.0, 0.4757], ["Ga", 0.6667, 0.3333, 0.4757], ["Ga", 0.8333, 0.6667, 0.4757], ["Ga", 0.8333, 0.1667, 0.4757], ["N", 0.1667, 0.6667, 0.4624], ["N", 0.3333, 1.0, 0.4624], ["N", 0.1667, 0.1667, 0.4624], ["N", 0.3333, 0.5, 0.4624], ["N", 0.5, 0.8333, 0.4624], ["N", 0.5, 0.3333, 0.4624], ["N", 0.6667, 0.6667, 0.4624], ["N", 0.8333, 1.0, 0.4624], ["N", 0.6667, 0.1667, 0.4624], ["N", 0.8333, 0.5, 0.4624], ["N", 0.0, 0.8333, 0.4624], ["N", 1.0, 0.3333, 0.4624], ["Ga", 0.1667, 0.6667, 0.4217], ["Ga", 0.3333, 1.0, 0.4217], ["Ga", 0.1667, 0.1667, 0.4217], ["Ga", 0.3333, 0.5, 0.4217], ["Ga", 0.5, 0.8333, 0.4217], ["Ga", 0.5, 0.3333, 0.4217], ["Ga", 0.6667, 0.6667, 0.4217], ["Ga", 0.8333, 1.0, 0.4217], ["Ga", 0.6667, 0.1667, 0.4217], ["Ga", 0.8333, 0.5, 0.4217], ["Ga", 0.0, 0.8333, 0.4217], ["Ga", 1.0, 0.3333, 0.4217], ["N", 0.0, 0.5, 0.4084], ["N", 0.1667, 0.8333, 0.4084], ["N", 0.0, 0.0, 0.4084], ["N", 0.1667, 0.3333, 0.4084], ["N", 0.3333, 0.6667, 0.4084], ["N", 0.3333, 0.1667, 0.4084], ["N", 0.5, 0.5, 0.4084], ["N", 0.6667, 0.8333, 0.4084], ["N", 0.5, 0.0, 0.4084], ["N", 0.6667, 0.3333, 0.4084], ["N", 0.8333, 0.6667, 0.4084], ["N", 0.8333, 0.1667, 0.4084], ["Ga", 0.0, 0.5, 0.3676], ["Ga", 0.1667, 0.8333, 0.3676], ["Ga", 0.0, 0.0, 0.3676], ["Ga", 0.1667, 0.3333, 0.3676], ["Ga", 0.3333, 0.6667, 0.3676], ["Ga", 0.3333, 0.1667, 0.3676], ["Ga", 0.5, 0.5, 0.3676], ["Ga", 0.6667, 0.8333, 0.3676], ["Ga", 0.5, 0.0, 0.3676], ["Ga", 0.6667, 0.3333, 0.3676], ["Ga", 0.8333, 0.6667, 0.3676], ["Ga", 0.8333, 0.1667, 0.3676], ["N", 0.1667, 0.6667, 0.3543], ["N", 0.3333, 1.0, 0.3543], ["N", 0.1667, 0.1667, 0.3543], ["N", 0.3333, 0.5, 0.3543], ["N", 0.5, 0.8333, 0.3543], ["N", 0.5, 0.3333, 0.3543], ["N", 0.6667, 0.6667, 0.3543], ["N", 0.8333, 1.0, 0.3543], ["N", 0.6667, 0.1667, 0.3543], ["N", 0.8333, 0.5, 0.3543], ["N", 0.0, 0.8333, 0.3543], ["N", 1.0, 0.3333, 0.3543], ["H", 0.3333, 1.0, 0.3331], ["H", 0.1667, 0.1667, 0.3331], ["H", 0.3333, 0.5, 0.3331], ["H", 0.5, 0.8333, 0.3331], ["H", 0.6667, 0.6667, 0.3331], ["H", 0.6667, 0.1667, 0.3331], ["H", 0.8333, 0.5, 0.3331], ["H", 0.0, 0.8333, 0.3331], ["H", 1.0, 0.3333, 0.3331], ["Ga", 0.9949, 0.4988, 0.9992], ["Ga", 0.1646, 0.8324, 0.0062], ["Ga", 0.9964, 0.9953, 0.9985], ["Ga", 0.163, 0.3292, 0.9993], ["Ga", 0.3289, 0.6639, 0.9972], ["Ga", 0.3274, 0.1639, 0.9958], ["Ga", 0.4977, 0.4984, 0.0062], ["Ga", 0.6615, 0.8335, 0.9997], ["Ga", 0.5, 0.998, 0.9992], ["Ga", 0.6596, 0.3318, 0.9994], ["Ga", 0.8286, 0.664, 0.9974], ["Ga", 0.8309, 0.1659, 0.0067], ["N", 0.1643, 0.6642, 0.0132], ["N", 0.3326, 0.0013, 0.0127], ["N", 0.163, 0.1627, 0.0126], ["N", 0.3295, 0.4988, 0.013], ["N", 0.4932, 0.8285, 0.0133], ["N", 0.4912, 0.3281, 0.0136], ["N", 0.6649, 0.667, 0.0134], ["N", 0.8312, 0.9983, 0.0137], ["N", 0.6643, 0.1673, 0.014], ["N", 0.8285, 0.4987, 0.013], ["N", 0.9951, 0.8287, 0.0134], ["N", 0.9987, 0.334, 0.0138], ["Ga", 0.1668, 0.6652, 0.0541], ["Ga", 0.3348, 0.0022, 0.0538], ["Ga", 0.1668, 0.166, 0.0529], ["Ga", 0.3317, 0.5003, 0.0541], ["Ga", 0.4986, 0.8324, 0.0534], ["Ga", 0.4984, 0.3309, 0.0542], ["Ga", 0.6681, 0.668, 0.0542], ["Ga", 0.8334, 0.9986, 0.0544], ["Ga", 0.6651, 0.167, 0.0545], ["Ga", 0.8327, 0.5003, 0.0532], ["Ga", 0.9978, 0.8325, 0.0542], ["Ga", 0.0013, 0.3348, 0.0545], ["N", 0.0, 0.5, 0.0674], ["N", 0.1667, 0.8333, 0.0674], ["N", 0.0, 0.0, 0.0674], ["N", 0.1667, 0.3333, 0.0674], ["N", 0.3333, 0.6667, 0.0674], ["N", 0.3333, 0.1667, 0.0674], ["N", 0.5, 0.5, 0.0674], ["N", 0.6667, 0.8333, 0.0674], ["N", 0.5, 0.0, 0.0674], ["N", 0.6667, 0.3333, 0.0674], ["N", 0.8333, 0.6667, 0.0674], ["N", 0.8333, 0.1667, 0.0674], ["Ga", 0.0, 0.5, 0.1081], ["Ga", 0.1667, 0.8333, 0.1081], ["Ga", 0.0, 0.0, 0.1081], ["Ga", 0.1667, 0.3333, 0.1081], ["Ga", 0.3333, 0.6667, 0.1081], ["Ga", 0.3333, 0.1667, 0.1081], ["Ga", 0.5, 0.5, 0.1081], ["Ga", 0.6667, 0.8333, 0.1081], ["Ga", 0.5, 0.0, 0.1081], ["Ga", 0.6667, 0.3333, 0.1081], ["Ga", 0.8333, 0.6667, 0.1081], ["Ga", 0.8333, 0.1667, 0.1081], ["N", 0.1667, 0.6667, 0.1214], ["N", 0.3333, 1.0, 0.1214], ["N", 0.1667, 0.1667, 0.1214], ["N", 0.3333, 0.5, 0.1214], ["N", 0.5, 0.8333, 0.1214], ["N", 0.5, 0.3333, 0.1214], ["N", 0.6667, 0.6667, 0.1214], ["N", 0.8333, 1.0, 0.1214], ["N", 0.6667, 0.1667, 0.1214], ["N", 0.8333, 0.5, 0.1214], ["N", 0.0, 0.8333, 0.1214], ["N", 1.0, 0.3333, 0.1214], ["Ga", 0.1667, 0.6667, 0.1621], ["Ga", 0.3333, 1.0, 0.1621], ["Ga", 0.1667, 0.1667, 0.1621], ["Ga", 0.3333, 0.5, 0.1621], ["Ga", 0.5, 0.8333, 0.1621], ["Ga", 0.5, 0.3333, 0.1621], ["Ga", 0.6667, 0.6667, 0.1621], ["Ga", 0.8333, 1.0, 0.1621], ["Ga", 0.6667, 0.1667, 0.1621], ["Ga", 0.8333, 0.5, 0.1621], ["Ga", 0.0, 0.8333, 0.1621], ["Ga", 1.0, 0.3333, 0.1621], ["N", 0.0, 0.5, 0.1754], ["N", 0.1667, 0.8333, 0.1754], ["N", 0.0, 0.0, 0.1754], ["N", 0.1667, 0.3333, 0.1754], ["N", 0.3333, 0.6667, 0.1754], ["N", 0.3333, 0.1667, 0.1754], ["N", 0.5, 0.5, 0.1754], ["N", 0.6667, 0.8333, 0.1754], ["N", 0.5, 0.0, 0.1754], ["N", 0.6667, 0.3333, 0.1754], ["N", 0.8333, 0.6667, 0.1754], ["N", 0.8333, 0.1667, 0.1754], ["Ga", 0.0, 0.5, 0.2162], ["Ga", 0.1667, 0.8333, 0.2162], ["Ga", 0.0, 0.0, 0.2162], ["Ga", 0.1667, 0.3333, 0.2162], ["Ga", 0.3333, 0.6667, 0.2162], ["Ga", 0.3333, 0.1667, 0.2162], ["Ga", 0.5, 0.5, 0.2162], ["Ga", 0.6667, 0.8333, 0.2162], ["Ga", 0.5, 0.0, 0.2162], ["Ga", 0.6667, 0.3333, 0.2162], ["Ga", 0.8333, 0.6667, 0.2162], ["Ga", 0.8333, 0.1667, 0.2162], ["N", 0.1667, 0.6667, 0.2295], ["N", 0.3333, 1.0, 0.2295], ["N", 0.1667, 0.1667, 0.2295], ["N", 0.3333, 0.5, 0.2295], ["N", 0.5, 0.8333, 0.2295], ["N", 0.5, 0.3333, 0.2295], ["N", 0.6667, 0.6667, 0.2295], ["N", 0.8333, 1.0, 0.2295], ["N", 0.6667, 0.1667, 0.2295], ["N", 0.8333, 0.5, 0.2295], ["N", 0.0, 0.8333, 0.2295], ["N", 1.0, 0.3333, 0.2295], ["H", 0.3333, 1.0, 0.2507], ["H", 0.1667, 0.1667, 0.2507], ["H", 0.3333, 0.5, 0.2507], ["H", 0.5, 0.8333, 0.2507], ["H", 0.6667, 0.6667, 0.2507], ["H", 0.6667, 0.1667, 0.2507], ["H", 0.8333, 0.5, 0.2507], ["H", 0.0, 0.8333, 0.2507], ["H", 1.0, 0.3333, 0.2507], ["Mg", 0.153, 0.4342, 0.773], ["Y", 0.5023, 0.6804, 0.6497], ["Y", 0.3795, 0.9163, 0.7608], ["O", 0.8395, 0.1505, 0.6243], ["Y", 0.7952, 0.8223, 0.933], ["O", 0.0474, 0.4383, 0.696], ["Y", 0.9885, 0.6648, 0.8692], ["Y", 0.6181, 0.4637, 0.8086], ["Y", 0.8071, 0.7999, 0.7073], ["Y", 0.4055, 0.4391, 0.7113], ["O", 0.4731, 0.2018, 0.8866], ["O", 0.0043, 0.979, 0.6219], ["O", 0.9226, 0.4355, 0.8549], ["O", 0.5091, 0.8403, 0.7354], ["O", 0.1898, 0.6686, 0.8638], ["O", 0.0794, 0.8811, 0.8644], ["Y", 0.0111, 0.2267, 0.7054], ["O", 0.3155, 0.1526, 0.9581], ["O", 0.8168, 0.878, 0.7518], ["O", 0.1954, 0.1888, 0.8953], ["O", 0.6758, 0.139, 0.8638], ["O", 0.3259, 0.6694, 0.6247], ["O", 0.5232, 0.0347, 0.6218], ["O", 0.837, 0.0175, 0.6892], ["Y", 0.9787, 0.5386, 0.727], ["O", 0.9811, 0.4462, 0.7669], ["Y", 0.978, 0.8098, 0.7704], ["O", 0.7785, 0.8669, 0.8541], ["Y", 0.2776, 0.2184, 0.7632], ["O", 0.4379, 0.8026, 0.7884], ["O", 0.7229, 0.3413, 0.8036], ["O", 0.8447, 0.6591, 0.6213], ["O", 0.3505, 0.4911, 0.8575], ["Y", 0.3355, 0.6846, 0.7125], ["Y", 0.1596, 0.9006, 0.7095], ["O", 0.1891, 0.5095, 0.8128], ["Y", 0.8604, 0.2036, 0.8941], ["O", 0.5714, 0.4397, 0.8531], ["Y", 0.8321, 0.9633, 0.6455], ["O", 0.4311, 0.9468, 0.9113], ["O", 0.9955, 0.4968, 0.9618], ["Mg", 0.04, 0.1486, 0.8148], ["O", 0.9491, 0.1745, 0.8513], ["Mg", 0.6813, 0.51, 0.7432], ["O", 0.3243, 0.5373, 0.7466], ["O", 0.5027, 0.8415, 0.8504], ["O", 0.392, 0.36, 0.7996], ["Mg", 0.6936, 0.1888, 0.6392], ["O", 0.8133, 0.6599, 0.96], ["O", 0.1628, 0.7424, 0.6733], ["Mg", 0.1396, 0.4766, 0.942], ["Mg", 0.8086, 0.769, 0.8232], ["Mg", 0.3706, 0.5071, 0.816], ["O", 0.97, 0.9354, 0.8057], ["Y", 0.3521, 0.2841, 0.8625], ["O", 0.852, 0.1641, 0.7355], ["Y", 0.5447, 0.2347, 0.7069], ["O", 0.5031, 0.5087, 0.6226], ["O", 0.006, 0.4961, 0.6231], ["O", 0.6598, 0.8388, 0.9626], ["O", 0.5882, 0.6601, 0.8122], ["O", 0.2002, 0.2439, 0.7206], ["Mg", 0.8955, 0.068, 0.7654], ["O", 0.5363, 0.3965, 0.6826], ["Y", 0.3802, 0.926, 0.655], ["Y", 0.6619, 0.5001, 0.6467], ["O", 0.9822, 0.9727, 0.9616], ["O", 0.8199, 0.5675, 0.8995], ["Y", 0.7185, 0.016, 0.8343], ["O", 0.0598, 0.3866, 0.9063], ["Y", 0.4456, 0.0004, 0.8681], ["O", 0.7842, 0.0922, 0.7933], ["O", 0.7299, 0.278, 0.9146], ["O", 0.4814, 0.3382, 0.7418], ["Y", 0.4828, 0.8197, 0.9355], ["O", 0.7856, 0.6048, 0.778], ["O", 0.0077, 0.9045, 0.681], ["O", 0.1519, 0.329, 0.9621], ["O", 0.1016, 0.7509, 0.8022], ["O", 0.2136, 0.8783, 0.6207], ["O", 0.9381, 0.7187, 0.7259], ["Y", 0.753, 0.2463, 0.7658], ["O", 0.2074, 0.7501, 0.7338], ["Y", 0.9389, 0.5174, 0.8087], ["O", 0.3433, 0.9729, 0.8279], ["Y", 0.1313, 0.4529, 0.8617], ["O", 0.4898, 0.8369, 0.6783], ["Y", 0.1286, 0.157, 0.9364], ["O", 0.6083, 0.6276, 0.7278], ["O", 0.5582, 0.1023, 0.7425], ["Y", 0.6996, 0.3626, 0.8707], ["Y", 0.8161, 0.4761, 0.9384], ["O", 0.6527, 0.8376, 0.6203], ["O", 0.7097, 0.7178, 0.6661], ["O", 0.8397, 0.6162, 0.8346], ["O", 0.6516, 0.1592, 0.6785], ["Mg", 0.1534, 0.9456, 0.8257], ["Y", 0.1459, 0.5502, 0.6557], ["O", 0.3577, 0.0353, 0.6907], ["Y", 0.653, 0.0145, 0.7085], ["O", 0.5984, 0.7466, 0.909], ["Y", 0.012, 0.0273, 0.8707], ["O", 0.0879, 0.2258, 0.7773], ["Y", 0.5633, 0.6901, 0.8646], ["O", 0.18, 0.1366, 0.8371], ["O", 0.7563, 0.3944, 0.7292], ["O", 0.6324, 0.3304, 0.9628], ["O", 0.5166, 0.0044, 0.9625], ["O", 0.3293, 0.5386, 0.6789], ["O", 0.205, 0.9898, 0.755], ["Y", 0.0266, 0.807, 0.6442], ["O", 0.9077, 0.0383, 0.9117], ["Y", 0.2956, 0.7547, 0.8228], ["Y", 0.4987, 0.1514, 0.9315], ["Y", 0.5714, 0.7327, 0.7653], ["O", 0.3108, 0.6481, 0.9594], ["O", 0.672, 0.3385, 0.6225]]}, "definitions": "The barrier for holes is the channel's valence edge less the insulator's, and that for electrons is the insulator's conduction edge less the channel's. By our own rule, the glass's valence edge passes over one filled level for every 20 anions, which in oxides usually puts it 0.2 to 0.7 eV under the highest, and with nitrogen can put it further. Its conduction edge passes over up to as many empty levels that are spread over fewer than ten atoms.", "run_times": ["r²SCAN and HSE06 on the channel's crystal (4 atoms): 11 s on 16 vCPUs (Intel Xeon).", "melt, quench and vibrations of the glass with PET-MAD, 6 runs (108 atoms): 1,664 to 1,764 s each on 4 vCPUs (AMD EPYC).", "r²SCAN relaxation of the glass in the DFT code, 6 runs (108 atoms): 193 to 602 s each on 16 vCPUs (AMD EPYC, Intel Xeon).", "levels of the glass in the DFT code, once with HSE06 and twice with dielectric-dependent PBE0, 6 runs (108 atoms): 225 to 496 s each on 16 vCPUs (AMD EPYC, Intel Xeon).", "melt and quench of the insulator on the channel with PET-MAD, 10 runs (285 atoms): 675 to 1,600 s each on 16 vCPUs (AMD EPYC, Intel Xeon).", "r²SCAN relaxation of the stack in the DFT code, 10 runs (375 atoms): 264 to 811 s each on 16 vCPUs (AMD EPYC, Intel Xeon)."]}